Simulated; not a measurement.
{"formula": "Sr5La5CuNi4O20", "space_group": "P1", "property": "relaxed structure and formation energy", "method": {"name": "r²SCAN+U (U = 3 eV on Cu and 2.4 eV on Ni)", "program": "dft", "known_error": "On oxides, oxysalts and halides of mono- and divalent Cu in our tests, each left out of the fit of its elements' energies, it missed measured formation enthalpies by 0.02 eV per atom on average. Its competing phases and elements may have used any of our builds. Put on one zero, their energies agreed within 0.13 meV per atom in nine of ten, but about one magnetic run in fifty ended in another state."}, "notes": ["A learned potential took the relaxation's first steps, and DFT finished it. No distortion of lower symmetry was looked for, except any that an order of spins or orbitals brings, so the crystal may be unstable against one.", "The hull is built from a list of measured and predicted phases of these elements, in the same method. Most of those were relaxed by a learned potential and then loosely by DFT, which in a few left the potential's cell as it was.", "The energies of the metals with a U, and of O₂, F₂ and Cl₂, each have a shift that is fitted to measured formation enthalpies.", "A label such as Sr1 counts that element's sites, in the structure's order.", "The formation energy is relative to fcc Sr (ferromagnetic in r²SCAN, unlike the real metal; the moments lower that metal by about 8 meV per Sr atom), double hcp La, Cu's fitted energy, Ni's fitted energy and O₂'s fitted energy.", "Our list of phases has no other structure of this formula, so none was compared.", "The relaxed crystal is itself among the listed phases, one from the Materials Project.", "r²SCAN+U can choose the wrong magnetic order, or give one to a crystal that really has none."], "caution": "Some of these results are doubtful; see the notes after them.", "values": {"formation_energy_eV_per_atom": -2.642, "energy_above_hull_meV_per_atom": 2, "band_gap_eV": 0.0, "states_at_fermi_level_per_eV_per_atom": 0.016, "unenhanced_sommerfeld_coefficient_mJ_per_K2_per_mol_of_atoms": 0.04, "density_g_per_cm3": 6.37, "volume_Å3_per_atom": 13.05, "magnetic_order": "ferrimagnetic", "kind_of_order_is_decided_in_this_method": false, "net_moment_μB_per_formula_unit": 2.0, "dimensions_of_bonding": 3, "is_polar": true, "nearest_neighbours_Å": {"Ni–O": 1.88, "Cu–O": 1.92, "La–O": 2.37, "Sr–O": 2.45}, "neighbours": {"Sr1, Sr2, Sr3, Sr4 and Sr5": "9 O at 2.45 to 2.84 Å", "La1, La2, La3, La4 and La5": "9 O at 2.37 to 2.76 Å", "Cu": "6 O at 1.92 to 2.17 Å [CuO₆ octahedron, uneven bonds, angles 86 to 94°]", "Ni1": "6 O at 1.88 to 1.97 Å [NiO₆ octahedron]", "Ni2 and Ni3": "6 O at 1.88 to 2.06 Å [NiO₆ octahedron, angles 86 to 94°]", "Ni4": "6 O at 1.92 to 2.08 Å [NiO₆ octahedron, angles 86 to 94°]", "O1 and O2": "1 Ni at 1.94 to 2.03 Å, 4 Sr at 2.48 to 2.78 Å and 1 La at 2.39 to 2.65 Å", "O3 and O4": "1 Ni at 2.06 to 2.08 Å, 2 La at 2.38 to 2.67 Å and 3 Sr at 2.74 to 2.84 Å", "O5": "1 Cu at 2.09 Å, 2 La at 2.37 and 2.69 Å and 3 Sr (1 at 2.74, 1 at 2.75 and 1 at 2.80 Å)", "O6": "1 Cu at 2.17 Å, 4 La (1 at 2.39 and 3 at 2.70 to 2.76 Å) and 1 Sr at 2.79 Å", "O7 and O8": "1 Ni at 2.03 to 2.05 Å, 2 Sr (1 at 2.45 to 2.46 and 1 at 2.83 Å) and 3 La at 2.62 to 2.74 Å", "O9": "1 Ni at 2.03 Å, 1 Sr at 2.47 Å and 4 La (2 at 2.72, 1 at 2.75 and 1 at 2.76 Å)", "O10": "1 Ni at 1.97 Å, 2 Sr at 2.48 and 2.78 Å and 3 La (1 at 2.69, 1 at 2.73 and 1 at 2.74 Å)", "O11, O12, O19 and O20": "1 Ni at 1.88 to 1.93 Å, 1 Cu at 1.92 to 1.96 Å (Ni–O–Cu 174 to 176°), 2 La at 2.53 to 2.57 Å and 2 Sr at 2.59 to 2.63 Å", "O13, O14, O15, O16, O17 and O18": "2 Ni at 1.88 to 1.97 Å (175 to 178° apart), 2 La at 2.52 to 2.58 Å and 2 Sr at 2.59 to 2.63 Å"}, "shortest_distances_of_other_pairs_Å": {"La–Cu": 3.17, "La–Ni": 3.17, "Sr–Ni": 3.18, "Sr–Cu": 3.2, "Sr–La": 3.44, "Sr–Sr": 3.8, "La–La": 3.82, "Ni–Ni": 3.82, "Cu–Ni": 3.84}, "lowest_mixture_of_other_formulas": [{"formula": "SrLaNiO4", "space_group": "Cmmm", "share_of_atoms": 0.8, "formation_energy_eV_per_atom": -2.673, "structure_is_from": "our own calculations"}, {"formula": "La2O2(O2)", "space_group": "C2/m", "share_of_atoms": 0.061, "formation_energy_eV_per_atom": -3.24, "structure_is_by_analogy": true}, {"formula": "Sr3Cu4O8", "space_group": "P-1", "share_of_atoms": 0.061, "formation_energy_eV_per_atom": -1.743, "structure_is_from": "our own calculations"}, {"formula": "Sr2CuO3", "space_group": "Immm", "share_of_atoms": 0.049, "formation_energy_eV_per_atom": -2.375, "structure_is_from": "the Materials Project"}, {"formula": "La2CuO4", "space_group": "I4/mmm", "share_of_atoms": 0.029, "formation_energy_eV_per_atom": -2.946, "structure_is_from": "the Materials Project"}], "energy_above_that_mixture_meV_per_atom": 2}, "structure": {"cell": {"a": 6.768, "b": 8.589, "c": 8.583, "alpha": 90.05, "beta": 67.53, "gamma": 82.69}, "sites": [["Sr", "1a", 0, 0, 0], ["Sr", "1a", -0.001, 0.5992, 0.8026], ["Sr", "1a", 0.0001, 0.2, 0.6033], ["Sr", "1a", 0.0004, 0.3998, 0.2001], ["Sr", "1a", 0.4317, 0.8562, 0.5716], ["La", "1a", 0.4406, 0.2562, 0.7681], ["La", "1a", 0.4429, 0.0553, 0.171], ["La", "1a", 0.4434, 0.4572, 0.3705], ["La", "1a", 0.4444, 0.6549, 0.9673], ["La", "1a", 0.9889, 0.8005, 0.4049], ["Cu", "1a", 0.7245, 0.728, 0.1842], ["Ni", "1a", 0.7183, 0.9277, 0.7856], ["Ni", "1a", 0.7264, 0.3264, 0.9837], ["Ni", "1a", 0.7247, 0.1286, 0.3846], ["Ni", "1a", 0.7251, 0.5266, 0.5846], ["O", "1a", 0.032, 0.8943, 0.6834], ["O", "1a", 0.0548, 0.2914, 0.8856], ["O", "1a", 0.0563, 0.0861, 0.2892], ["O", "1a", 0.0598, 0.5052, 0.4806], ["O", "1a", 0.0616, 0.6962, 0.0895], ["O", "1a", 0.3749, 0.7626, 0.2822], ["O", "1a", 0.3945, 0.5485, 0.6875], ["O", "1a", 0.3974, 0.1727, 0.4816], ["O", "1a", 0.3986, 0.3574, 0.0813], ["O", "1a", 0.4002, 0.9614, 0.8873], ["O", "1a", 0.7107, 0.8314, 0.9844], ["O", "1a", 0.7103, 0.5292, 0.088], ["O", "1a", 0.7098, 0.1238, 0.8862], ["O", "1a", 0.7152, 0.4245, 0.791], ["O", "1a", 0.7137, 0.2304, 0.1838], ["O", "1a", 0.7107, 0.7306, 0.6895], ["O", "1a", 0.7109, 0.0274, 0.5916], ["O", "1a", 0.7202, 0.3269, 0.4859], ["O", "1a", 0.7138, 0.9323, 0.2887], ["O", "1a", 0.7139, 0.6286, 0.388]], "relaxed_in": "r²SCAN+U (U = 3 eV on Cu and 2.4 eV on Ni)", "before_relaxation": {"source": "a calculated one from the Materials Project", "space_group": "P1", "cell": {"a": 6.853, "b": 8.631, "c": 8.653, "alpha": 89.9, "beta": 67.7, "gamma": 82.69}, "sites": [["Sr", "1a", 0, 0, 0], ["Sr", "1a", 0.0002, 0.5983, 0.8023], ["Sr", "1a", 0.0009, 0.2006, 0.6033], ["Sr", "1a", 0.0006, 0.3988, 0.1997], ["Sr", "1a", 0.4327, 0.856, 0.5704], ["La", "1a", 0.4394, 0.2551, 0.7688], ["La", "1a", 0.4408, 0.0561, 0.1731], ["La", "1a", 0.441, 0.4573, 0.3737], ["La", "1a", 0.4441, 0.6548, 0.9674], ["La", "1a", 0.9902, 0.8002, 0.4048], ["Cu", "1a", 0.7257, 0.7274, 0.1833], ["Ni", "1a", 0.7183, 0.9273, 0.7859], ["Ni", "1a", 0.7227, 0.3267, 0.9844], ["Ni", "1a", 0.7255, 0.1282, 0.3839], ["Ni", "1a", 0.7247, 0.5263, 0.5846], ["O", "1a", 0.0334, 0.8939, 0.6869], ["O", "1a", 0.0585, 0.2928, 0.8849], ["O", "1a", 0.0636, 0.0856, 0.288], ["O", "1a", 0.0642, 0.5028, 0.4818], ["O", "1a", 0.068, 0.6947, 0.0869], ["O", "1a", 0.3668, 0.7619, 0.2868], ["O", "1a", 0.3915, 0.5493, 0.6831], ["O", "1a", 0.393, 0.1705, 0.4797], ["O", "1a", 0.3936, 0.355, 0.0785], ["O", "1a", 0.3978, 0.963, 0.8836], ["O", "1a", 0.7011, 0.8315, 0.9872], ["O", "1a", 0.7021, 0.5297, 0.0902], ["O", "1a", 0.7071, 0.1249, 0.888], ["O", "1a", 0.7083, 0.4249, 0.7933], ["O", "1a", 0.7088, 0.2316, 0.184], ["O", "1a", 0.7132, 0.7282, 0.6885], ["O", "1a", 0.7151, 0.0268, 0.5913], ["O", "1a", 0.7151, 0.3283, 0.4883], ["O", "1a", 0.7178, 0.93, 0.2866], ["O", "1a", 0.7188, 0.6284, 0.3854]]}}, "notes_on_the_results": {"notes": ["The states at the Fermi level are averaged over about 0.1 eV. The mesh of k-points doesn't resolve so few, so they and the Sommerfeld coefficient are only rough.", "Through its 9 O, each Sr shares faces with 0 to 3 Sr, 2 to 5 La, 0 to 1 Cu and 3 to 4 Ni, edges with 0 to 3 Sr and 1 to 4 La, and corners with 4 Sr, 4 La and 1 Ni. Through its 9 O, each La shares faces with 2 to 5 Sr, 0 to 3 La, 0 to 1 Cu and 3 to 4 Ni, edges with 1 to 4 Sr and 0 to 3 La, and corners with 4 Sr, 4 La, 0 to 1 Cu and 0 to 1 Ni. Through its 6 O, Cu shares faces with 4 Sr and 4 La, and corners with 2 La and 4 Ni. Through its 6 O, Ni1 shares faces with 4 Sr and 4 La, and corners with 2 Sr, 1 Cu and 3 Ni (Ni–O–Ni 175 to 176°). Through their 6 O, Ni2 to Ni4 each share faces with 4 Sr and 4 La, and corners with 1 Sr, 1 La, 1 Cu and 3 Ni (Ni–O–Ni 175 to 178°).", "The magnetic order is undecided, since the lowest states are too close to rank with confidence.", "The gap depends on the order: in r²SCAN+U and on the same k-points, another state, with opposed spins and no net moment, has a gap of 0.30 eV.", "Occupations of the d shells' natural orbitals, out of 1 for each spin, with U = 3 eV on Cu and 2.4 eV on Ni: Cu, majority 1.00 × 3, 0.99, 0.98 and minority 1.00 × 2, 0.99, 0.62, 0.61; Ni1, majority 1.00 × 3, 0.75, 0.70 and minority 1.00 × 2, 0.99, 0.38, 0.33; Ni2, majority 1.00 × 3, 0.90, 0.75 and minority 1.00 × 3, 0.29, 0.26; Ni3, majority 1.00 × 2, 0.99, 0.90, 0.81 and minority 1.00 × 2, 0.99, 0.28, 0.22. Other sites are left out.", "The electrons with a U may settle in several states, and this is the lowest that a search found in this cell.", "Any gap is under 0.05 eV, as the valence and conduction bands touch or nearly do. They are at most 0.04 eV apart.", "The crystal comes out as a metal with its U, which suits insulators: a U favours moments, and an order of charges or orbitals that would open a gap can be missed."]}, "run_times": {"relaxation_and_ground_state": ["The learned potential PET-OMat, first guess at the structure, which DFT may not use (35 atoms): 15 s on 4 vCPUs (AMD EPYC).", "r²SCAN+U single point, 56 runs: from 18 s (35 atoms, 12 k-points, spin-polarised, light settings) to 8.7 min (70 atoms, 128 k-points, spin-polarised) on 16 vCPUs (AMD EPYC), summing to 98 min.", "r²SCAN+U search for the lowest filling of the orbitals, 2 runs (35 atoms, 8 k-points, spin-polarised, light settings): 83 s to 3.8 min each on 4 vCPUs (AMD EPYC).", "r²SCAN+U search for the lowest filling of the orbitals (35 atoms, 8 k-points, spin-polarised, light settings): 87 s on 16 vCPUs (AMD EPYC).", "r²SCAN+U relaxation, 5 runs (spin-polarised): from 3.1 min (70 atoms, 24 k-points, 7 steps) to 16 min (70 atoms, 24 k-points, 12 steps) on 16 vCPUs (AMD EPYC), summing to 35 min.", "r²SCAN+U single point, 4 runs (spin-polarised, light settings): from 11 min (35 atoms, 72 k-points) to 15 min (70 atoms, 36 k-points) on 32 vCPUs, summing to 51 min.", "r²SCAN+U single point, 10 runs (spin-polarised, light settings): from 3.1 min (35 atoms, 72 k-points) to 7.2 min (70 atoms, 40 k-points) on 16 vCPUs (AMD EPYC), summing to 54 min.", "r²SCAN+U single point, with its SCF unconverged (70 atoms, 40 k-points, spin-polarised, light settings): 24 min on 16 vCPUs (AMD EPYC).", "r²SCAN+U single point with band energies, 5 runs (35 atoms, 256 k-points, spin-polarised): from 4.9 min (bands at 59 k-points) to 9.7 min (bands at 302 k-points) on 16 vCPUs (AMD EPYC), summing to 31 min.", "Together these used 93 vCPU-hours."]}}